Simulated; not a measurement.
{"formula": "BaAuF6", "space_group": "P-1", "property": "altermagnetism and spin splitting", "method": {"name": "r²SCAN", "program": "dft", "known_error": "Its classing of a given order agreed with a second analysis for all 137 antiferromagnets in our tests, so it is as sure as the calculated order and structure."}, "notes": ["The values leave out spin–orbit coupling.", "The remaining notes are on the crystal's structure and ground state.", "r²SCAN can choose the wrong magnetic order, or give one to a crystal that really has none."], "caution": "The crystal's structure or ground state is in some doubt; see the notes after the results.", "structure": {"cell": {"a": 4.681, "b": 5.037, "c": 5.121, "alpha": 95.88, "beta": 98.38, "gamma": 98.03}, "sites": [["Ba", "1a", 0, 0, 0], ["Au", "1h", 0.5, 0.5, 0.5], ["F", "2i", 0.1543, 0.56, 0.2688], ["F", "2i", 0.269, 0.1654, 0.5564], ["F", "2i", 0.4367, 0.7462, 0.851]], "relaxed_in": "r²SCAN", "starting_structure": "a calculated one from the Alexandria database"}, "values": {"is_altermagnet": false, "largest_spin_moment_within_a_sphere_μB": 0.4}, "ground_state": {"method": "r²SCAN", "program": "dft", "energy_above_hull_meV_per_atom": 22, "magnetic_order": "antiferromagnetic"}, "notes_on_the_results": {"notes": ["In the calculated order, spins are parallel out to 5.04 Å, and opposed in all of the Au–Au pairs at 5.12 Å and in none at 6.38 Å. The real crystal's pattern can be another.", "It isn't an altermagnet, since a translation takes one spin's atoms to the other's, which makes the two spins' bands the same at every k-point. None of the orders that were searched is one.", "The remaining notes are on the crystal's structure and ground state.", "The crystal's relaxation began in space group R-3 with 8 atoms in the primitive cell, and didn't keep that symmetry.", "Without a U, the gap in r²SCAN of a compound with moments on an open d shell can be several times too narrow."]}}